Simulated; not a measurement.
{"title": "The resistivity that ZrSi's own point defects add", "method": "Plane-wave PAW DFT, at 570 eV with a Fermi–Dirac smearing of 0.1 eV. In a small cell of 64 sites, r²SCAN relaxed each defect from one or more shaken starts with no symmetry, and the lowest end was searched for lower electronic and magnetic states in each functional but LAK, which is run without spin, and only where r²SCAN finds no moment. A moment that gains under 0.01 eV is dropped. That form, and up to two within 0.2 eV of it, were then relaxed with their symmetry held in a large cell of 192 sites at the crystal's own lattice, which chose between them. The resistivity is that of a lone defect in the infinite metal, to all orders in the large cell's self-consistent potential (on 4×4×4 k-points), and is averaged over its equivalent sites and orientations. One at.% is one defect for each 100 of the crystal's atoms. For each self-interstitial (Si and Zr), one further start was the lowest form of our separate search, in which a learned potential proposed forms and DFT relaxed them. Its end was ranked in the large cell too, and is taken if it's lower by about 0.02 eV or more. PBEsol, RPBE and LAK take the same structure, scaled to their own volume of the crystal. It's the cold, dilute limit, with no phonons, clusters or Kondo effect, and with no spin–orbit coupling unless that is named.", "our tests": "In our r²SCAN tests on about ten symmetric defects in six good metals, a denser mesh or a smearing of 0.04 eV changed the resistivity by at most 2%, and a cell of half the size by at most 4% (or 5% for one very weak scatterer). On 28 impurities' places, about twice as many fresh starts of the same kinds found nothing lower by more than about 0.01 eV, but other kinds of start often did. The functionals' spread is no bound on the error.", "lab check": "This method passed its lab check on elemental metals. The main method differed from the measured residual resistivities of 67 solutes and vacancies, in 12 elemental metals, by 30% on average, where our limit for passing is 35%. The 6 vacancies were off by a factor of 1.6 on average (5 too high), and the 12 solutes in cobalt by a factor of 1.6 on average (11 too low). The worst was a magnetic solute, too low by a factor of 4.9 in r²SCAN, but within a quarter in three other functionals. The main method differed from 6 less certain values, among them Ru's only two, by a factor of 2.3 on average. We found no measurement for Rh, Ir or a compound.", "host": {"formula": "ZrSi", "structure": "CrB type", "space group": "Cmcm (63)", "a, b and c in r²SCAN, Å": [3.769, 9.945, 3.76]}, "defects": [{"defect": "Zr as an extra atom that has pushed Si off its site", "the added resistivity in the dilute limit, in µΩ·cm per at.%, as a mean over directions": {"r²SCAN": 71.9, "PBEsol": 69.9, "RPBE": 73.2, "LAK": 73.4}, "the methods' range, as % of their mean": 5, "that resistivity along each axis, in r²SCAN": {"a": 79.8, "b": 75.3, "c": 60.6}, "that resistivity from the small cell, in r²SCAN": {"relaxed": 97.2}, "the relaxed defect, in r²SCAN": {"nearest atoms' distances from it, Å (and those of their sites in the perfect crystal)": ["1 Si at 2.49 (0.57)", "2 Si at 2.65 (2.64)", "2 Zr at 2.71 (2.36)", "1 Zr at 2.80 (2.58)", "1 Zr at 2.88 (2.80)"], "largest move of a host atom, Å": 2.11, "swelling of the crystal at a fixed number of sites, Å³, from the stress": 34.5, "Bader charge, e": 0.65, "host atoms' median Bader charges, e": {"Zr": 1.33, "Si": -1.33}}, "search": {"starts": 5, "of which ended in this form": 1, "next lowest ends, in r²SCAN": [{"eV higher, in the large cell": 0.98, "nearest atoms": {"Zr": 2, "Si": 1}, "shortest distance, Å": 2.18}, {"eV higher, in the large cell": 1.3, "nearest atoms": {"Zr": 3, "Si": 3}, "shortest distance, Å": 2.23}]}, "doubts": ["Some of these results are doubtful; see the notes after them."], "notes_on_the_results": {"doubts": ["The small cell's value is 35% higher, so the large one's may not have converged.", "A host atom has moved 2.11 Å from its site, so the method is less reliable for it.", "Its r²SCAN energy of formation is about 0.4 eV lower than in the small cell, and so may not have converged."]}}, {"defect": "Si between the sites", "the added resistivity in the dilute limit, in µΩ·cm per at.%, as a mean over directions": {"r²SCAN": 29.2, "PBEsol": 28.1, "RPBE": 29.2, "LAK": 30.5}, "the methods' range, as % of their mean": 8, "that resistivity along each axis, in r²SCAN": {"a": 33.1, "b": 22.5, "c": 32.1}, "that resistivity from the small cell, in r²SCAN": {"relaxed": 35.9}, "the relaxed defect, in r²SCAN": {"nearest atoms' distances from it, Å (and those of their sites in the perfect crystal)": ["2 Si at 2.28 (2.16)", "2 Zr at 2.38 (1.92)", "2 Zr at 2.59 (2.54)"], "largest move of a host atom, Å": 0.47, "swelling of the crystal at a fixed number of sites, Å³, from the stress": 20.1, "Bader charge, e": -1.22, "host atoms' median Bader charges, e": {"Zr": 1.33, "Si": -1.33}}, "search": {"starts": 5, "of which ended in this form": 5}, "doubts": ["Some of these results are doubtful; see the notes after them."], "notes_on_the_results": {"doubts": ["The small cell's value is 23% higher, so the large one's may not have converged."]}}, {"defect": "a vacancy on the Zr site", "the added resistivity in the dilute limit, in µΩ·cm per at.%, as a mean over directions": {"r²SCAN": 55.1, "PBEsol": 52.4, "RPBE": 53.8, "LAK": 54.6}, "the methods' range, as % of their mean": 5, "that resistivity along each axis, in r²SCAN": {"a": 65.1, "b": 58.6, "c": 41.8}, "that resistivity from the small cell, in r²SCAN": {"relaxed": 60.6, "with the host's atoms left on their sites": 65.5}, "the relaxed defect, in r²SCAN": {"nearest atoms' distances from the empty site, Å (and those of their sites in the perfect crystal)": ["4 Si at 2.64 (2.74)", "1 Si at 2.72 (2.75)", "2 Si at 2.90 (2.91)"], "largest move of a host atom, Å": 0.1, "swelling of the crystal at a fixed number of sites, Å³, from the stress": -2.4}, "search": {"starts": 1}}, {"defect": "a vacancy on the Si site", "the added resistivity in the dilute limit, in µΩ·cm per at.%, as a mean over directions": {"r²SCAN": 36.6, "PBEsol": 34.7, "RPBE": 35.7, "LAK": 36.6}, "the methods' range, as % of their mean": 5, "that resistivity along each axis, in r²SCAN": {"a": 42.7, "b": 34.4, "c": 32.8}, "that resistivity from the small cell, in r²SCAN": {"relaxed": 43.8, "with the host's atoms left on their sites": 49.9}, "the relaxed defect, in r²SCAN": {"nearest atoms' distances from the empty site, Å (and those of their sites in the perfect crystal)": ["2 Si at 2.31 (2.44)", "4 Zr at 2.75 (2.74)", "1 Zr at 2.78 (2.75)"], "largest move of a host atom, Å": 0.13, "swelling of the crystal at a fixed number of sites, Å³, from the stress": -2.6}, "search": {"starts": 1}, "doubts": ["Some of these results are doubtful; see the notes after them."], "notes_on_the_results": {"doubts": ["The small cell's value is 20% higher, so the large one's may not have converged."]}}, {"defect": "Zr on the Si site", "the added resistivity in the dilute limit, in µΩ·cm per at.%, as a mean over directions": {"r²SCAN": 77.8, "PBEsol": 76.8, "RPBE": 77.7, "LAK": 77.3}, "the methods' range, as % of their mean": 1, "that resistivity along each axis, in r²SCAN": {"a": 81.1, "b": 88.8, "c": 63.6}, "that resistivity from the small cell, in r²SCAN": {"relaxed": 80.9, "with the host's atoms left on their sites": 86.5}, "the relaxed defect, in r²SCAN": {"nearest atoms' distances from it, Å (and those of their sites in the perfect crystal)": ["2 Si at 2.63 (2.60)", "1 Zr at 2.74 (2.51)", "4 Zr at 2.84 (2.70)", "2 Zr at 3.10 (3.10)"], "largest move of a host atom, Å": 0.23, "distance from the site's middle, Å": 0.24, "swelling of the crystal at a fixed number of sites, Å³, from the stress": 14.9, "Bader charge, e": 0.17, "host atoms' median Bader charges, e": {"Zr": 1.33, "Si": -1.33}}, "search": {"starts": 1}}, {"defect": "Si bound to a vacancy on the Zr site", "the added resistivity in the dilute limit, in µΩ·cm per at.%, as a mean over directions": {"r²SCAN": 35.9, "PBEsol": 34.6, "RPBE": 32.7, "LAK": 35.0}, "the methods' range, as % of their mean": 9, "that resistivity along each axis, in r²SCAN": {"a": 43.4, "b": 34.7, "c": 29.5}, "that resistivity from the small cell, in r²SCAN": {"relaxed": 36.8, "with the host's atoms left on their sites": 38.1}, "the relaxed defect, in r²SCAN": {"nearest atoms' distances from it, Å (and those of their sites in the perfect crystal)": ["1 Si at 2.30 (2.07)"], "largest move of a host atom, Å": 0.23, "distance from the site's middle, Å": 0.68, "swelling of the crystal at a fixed number of sites, Å³, from the stress": 1.0, "Bader charge, e": -0.3, "host atoms' median Bader charges, e": {"Zr": 1.33, "Si": -1.33}}, "search": {"starts": 1}}], "off its composition": {"about": "The host's chemical potentials are those of dilute vacancies and antisites (and of any self-interstitials that were calculated) at a low temperature. An excess is held by the commonest of them, as long as that has under 2% of its sites at 400 °C. Near that limit, or near a switch, several defects share it. In our tests the given value was then up to 45% off at that limit, and up to severalfold or more at a switch. No second phase is allowed for, so a real compound may not get that far off its composition.", "energies of formation at the exact composition, eV": {"Zr as an extra atom that has pushed Si off its site": {"r²SCAN": 8.22, "PBEsol": 8.09, "RPBE": 7.71}, "Si between the sites": {"r²SCAN": 4.63, "PBEsol": 4.43, "RPBE": 4.32}, "a vacancy on the Zr site": {"r²SCAN": 2.27, "PBEsol": 2.43, "RPBE": 2.09}, "a vacancy on the Si site": {"r²SCAN": 2.27, "PBEsol": 2.43, "RPBE": 2.1}, "Zr on the Si site": {"r²SCAN": 5.26, "PBEsol": 5.22, "RPBE": 4.95}, "Si bound to a vacancy on the Zr site": {"r²SCAN": 3.24, "PBEsol": 2.92, "RPBE": 2.83}}, "an excess of Zr": {"is held by": {"r²SCAN": "a vacancy on the Si site", "PBEsol": "a vacancy on the Si site", "RPBE": "a vacancy on the Si site"}, "added resistivity in the dilute limit, µΩ·cm for each at.% more Zr": {"r²SCAN": 73.2, "PBEsol": 69.4, "RPBE": 71.4}}, "the switch for Si": "As the excess grows another defect takes it over, unless a second phase forms first. In equilibrium at 400 °C, with no vibrations, the fraction of their sites that each has at that switch is about 2e-10 in r²SCAN, 3e-15 in PBEsol and 7e-11 in RPBE.", "an excess of Si, below the switch": {"is held by": {"r²SCAN": "a vacancy on the Zr site", "PBEsol": "a vacancy on the Zr site", "RPBE": "a vacancy on the Zr site"}, "added resistivity in the dilute limit, µΩ·cm for each at.% more Si": {"r²SCAN": 110.0, "PBEsol": 105.0, "RPBE": 108.0}}, "an excess of Si, above the switch": {"is held by": {"r²SCAN": "Si bound to a vacancy on the Zr site", "PBEsol": "Si bound to a vacancy on the Zr site", "RPBE": "Si bound to a vacancy on the Zr site"}, "added resistivity in the dilute limit, µΩ·cm for each at.% more Si": {"r²SCAN": 35.9, "PBEsol": 34.6, "RPBE": 32.7}}}, "series": ["The resistivity of compounds for wiring that are off their composition", "The resistivity of self-interstitials in conductors for wiring", "The resistivity of vacancies in conductors for wiring", "The resistivity of antisites in conductors for wiring"], "structures, in r²SCAN": {"crystal": {"primitive vectors, Å": [[0.0, 0.0, -3.7602], [-3.7694, 0.0, 0.0], [-1.8847, 4.9725, 0.0]], "atoms, Å": ["Zr -1.8847 3.5296 -0.9401", "Zr -3.7694 1.4429 -2.8202", "Si -1.8847 0.7749 -0.9401", "Si -3.7694 4.1976 -2.8202"], "supercell, in primitive vectors": [[0, -4, 0], [3, 1, 2], [-3, 1, 2]]}, "Zr as an extra atom that has pushed Si off its site": {"place in the crystal, Å": [-6.174, 10.948, -4.7], "nearest atoms, from there": ["Zr 0 0 0", "Si 2.344 0.825 0", "Si 0.464 -1.727 1.952", "Si 0.464 -1.727 -1.952", "Zr -1.506 0.455 2.207", "Zr -1.506 0.455 -2.207", "Zr 0.556 2.743 0", "Zr -1.394 -2.517 0", "Si -3.108 -0.228 0", "Zr 2.361 -2.317 0", "Zr 2.415 0.423 2.353", "Zr 2.415 0.423 -2.353", "Si 0.434 -0.257 3.927", "Si 0.434 -0.257 -3.927", "Si -1.37 3.212 1.91", "Si -1.37 3.212 -1.91", "Zr -3.199 2.505 0", "Si -3.26 -1.771 1.924", "Si -3.26 -1.771 -1.924", "Si 4.378 -0.238 0", "Si 2.437 3.214 1.94", "Si 2.437 3.214 -1.94", "Zr 0.508 2.526 3.818", "Zr 0.508 2.526 -3.818", "Zr -1.403 -2.464 -3.837", "Zr -1.403 -2.464 3.837"]}, "Si between the sites": {"place in the crystal, Å": [-3.769, 1.824, -0.94], "nearest atoms, from there": ["Si 0 0 0", "Si -2.007 -1.083 0", "Si 2.007 -1.083 0", "Zr 0 -0.406 -2.346", "Zr 0 -0.406 2.346", "Zr -1.935 1.716 0", "Zr 1.935 1.716 0", "Si 0 2.372 -1.921", "Si 0 2.372 1.921", "Zr 0 -3.136 0", "Si 1.9 -2.578 1.944", "Si -1.9 -2.578 1.944", "Si 1.9 -2.578 -1.944", "Si -1.9 -2.578 -1.944", "Si 0 3.901 0", "Zr -3.805 -0.382 -1.918", "Zr 3.805 -0.382 -1.918", "Zr -3.805 -0.382 1.918", "Zr 3.805 -0.382 1.918", "Si -2.003 -1.067 -3.875", "Si 2.003 -1.067 -3.875", "Si -2.003 -1.067 3.875", "Si 2.003 -1.067 3.875", "Zr -1.909 1.702 -3.801", "Zr 1.909 1.702 -3.801", "Zr -1.909 1.702 3.801", "Zr 1.909 1.702 3.801"]}, "a vacancy on the Zr site": {"place in the crystal, Å": [-1.885, 3.53, -0.94], "nearest atoms, from there": ["Si 1.806 0.643 -1.822", "Si -1.806 0.643 -1.822", "Si 1.806 0.643 1.822", "Si -1.806 0.643 1.822", "Si 0 -2.719 0", "Si 1.87 2.21 0", "Si -1.87 2.21 0", "Zr 1.893 -2.097 -1.888", "Zr -1.893 -2.097 -1.888", "Zr 1.893 -2.097 1.888", "Zr -1.893 -2.097 1.888", "Zr 0 2.883 1.878", "Zr 0 2.883 -1.878", "Zr 0 0.005 -3.762", "Zr 0 0.005 3.762", "Zr -3.788 0.004 0", "Zr 3.788 0.004 0", "Si 0 -2.742 -3.753", "Si 0 -2.742 3.753", "Si -3.766 -2.735 0", "Si 3.766 -2.735 0", "Si 0 -4.303 1.864", "Si 0 -4.303 -1.864", "Si 1.896 2.193 3.737", "Si -1.896 2.193 3.737", "Si 1.896 2.193 -3.737", "Si -1.896 2.193 -3.737"]}, "a vacancy on the Si site": {"place in the crystal, Å": [-1.885, 0.775, -0.94], "nearest atoms, from there": ["Si 0 -1.45 1.795", "Si 0 -1.45 -1.795", "Zr 1.883 0.669 -1.891", "Zr -1.883 0.669 -1.891", "Zr 1.883 0.669 1.891", "Zr -1.883 0.669 1.891", "Zr 0 2.779 0", "Zr 1.897 -2.233 0", "Zr -1.897 -2.233 0", "Si -3.719 -0.002 0", "Si 3.719 -0.002 0", "Si 0 -0.007 -3.741", "Si 0 -0.007 3.741", "Si 1.878 3.424 -1.881", "Si -1.878 3.424 -1.881", "Si 1.878 3.424 1.881", "Si -1.878 3.424 1.881", "Si -3.769 -1.548 1.884", "Si 3.769 -1.548 1.884", "Si -3.769 -1.548 -1.884", "Si 3.769 -1.548 -1.884", "Zr 0 2.748 -3.761", "Zr 0 2.748 3.761", "Zr -3.759 2.755 0", "Zr 3.759 2.755 0", "Zr 0 -4.29 1.884", "Zr 0 -4.29 -1.884"]}, "Zr on the Si site": {"place in the crystal, Å": [-1.885, 0.775, -0.94], "nearest atoms, from there": ["Zr 0 0.241 0", "Si 0 -1.553 1.918", "Si 0 -1.553 -1.918", "Zr 1.963 0.668 -2.014", "Zr -1.963 0.668 -2.014", "Zr 1.963 0.668 2.014", "Zr -1.963 0.668 2.014", "Zr 1.867 -2.234 0", "Zr -1.867 -2.234 0", "Zr 0 2.982 0", "Si -3.715 -0.012 0", "Si 3.715 -0.012 0", "Si 0 -0.017 -3.792", "Si 0 -0.017 3.792", "Si 1.902 3.45 -1.889", "Si -1.902 3.45 -1.889", "Si 1.902 3.45 1.889", "Si -1.902 3.45 1.889", "Si -3.763 -1.55 1.894", "Si 3.763 -1.55 1.894", "Si -3.763 -1.55 -1.894", "Si 3.763 -1.55 -1.894", "Zr 0 2.752 -3.762", "Zr 0 2.752 3.762", "Zr -3.762 2.763 0", "Zr 3.762 2.763 0"]}, "Si bound to a vacancy on the Zr site": {"place in the crystal, Å": [-1.885, 3.53, -0.94], "nearest atoms, from there": ["Si 0 -0.683 0", "Si 1.802 0.669 -1.83", "Si -1.802 0.669 -1.83", "Si 1.802 0.669 1.83", "Si -1.802 0.669 1.83", "Si 1.88 2.228 0", "Si -1.88 2.228 0", "Si 0 -2.981 0", "Zr 1.838 -2.085 -1.842", "Zr -1.838 -2.085 -1.842", "Zr 1.838 -2.085 1.842", "Zr -1.838 -2.085 1.842", "Zr 0 2.892 1.886", "Zr 0 2.892 -1.886", "Zr 0 0.014 -3.781", "Zr 0 0.014 3.781", "Zr -3.79 0.014 0", "Zr 3.79 0.014 0", "Si 0 -2.752 -3.758", "Si 0 -2.752 3.758", "Si -3.763 -2.747 0", "Si 3.763 -2.747 0", "Si 1.898 2.208 3.747", "Si -1.898 2.208 3.747", "Si 1.898 2.208 -3.747", "Si -1.898 2.208 -3.747"]}}, "run_times": ["r²SCAN relaxation of the perfect crystal (4 atoms): 30 s on 8 vCPUs (AMD EPYC).", "r²SCAN relaxations from several starts, without symmetry, in the DFT code, 8 runs (63 to 65 atoms): 305 to 1,229 s each on 16 vCPUs (AMD EPYC, Intel Xeon).", "r²SCAN relaxation, in which at least one calculation stopped for want of memory, 2 runs: 647 to 1,512 s each on 16 vCPUs (AMD EPYC).", "r²SCAN relaxation, 2 runs (193 atoms): 39 to 85 s each on one H200.", "r²SCAN relaxation, 6 runs (191 to 193 atoms): 239 to 1,591 s each on 16 vCPUs (AMD EPYC, Intel Xeon).", "r²SCAN search for lower electronic states in the DFT code, 6 runs (63 to 65 atoms): 307 to 851 s each on 16 vCPUs (AMD EPYC, Intel Xeon).", "PBEsol stresses of the perfect crystal, for its volume, in the DFT code (4 atoms): 48 s on 8 vCPUs (AMD EPYC).", "PBEsol search for lower electronic states in the DFT code, 6 runs (63 to 65 atoms): 143 to 275 s each on 16 vCPUs (AMD EPYC, Intel Xeon).", "RPBE stresses of the perfect crystal, for its volume, in the DFT code (4 atoms): 43 s on 8 vCPUs (AMD EPYC).", "RPBE search for lower electronic states in the DFT code, 6 runs (63 to 65 atoms): 183 to 966 s each on 16 vCPUs (AMD EPYC, Intel Xeon).", "r²SCAN residual resistivity in the DFT code, in which at least one calculation stopped for want of memory: 535 s on 16 vCPUs (Intel Xeon).", "r²SCAN residual resistivity in the DFT code (193 atoms): 31 s on one H100.", "PBEsol residual resistivity in the DFT code, 5 runs (191 to 193 atoms): 393 to 635 s each on 16 vCPUs (AMD EPYC).", "RPBE residual resistivity in the DFT code, in which at least one calculation stopped for want of memory: 768 s on 16 vCPUs (Intel Xeon).", "RPBE residual resistivity in the DFT code (193 atoms): 33 s on one H100.", "LAK stresses of the perfect crystal, for its volume, in the DFT code (4 atoms): 58 s on 8 vCPUs (Intel Xeon).", "LAK residual resistivity in the DFT code, in which at least one calculation stopped for want of memory, 6 runs: 105 to 317 s each on 16 vCPUs (AMD EPYC).", "LAK residual resistivity in the DFT code (193 atoms): 41 s on one H100.", "r²SCAN residual resistivity in the DFT code, 15 runs (63 to 193 atoms): 92 to 804 s each on 16 vCPUs (AMD EPYC, Intel Xeon).", "r²SCAN single point on the perfect supercell in the DFT code, 2 runs (64 to 192 atoms): 29 to 130 s each on 16 vCPUs (AMD EPYC).", "PBEsol single point on the perfect supercell in the DFT code (192 atoms): 82 s on 16 vCPUs (AMD EPYC).", "RPBE single point on the perfect supercell in the DFT code (192 atoms): 59 s on 16 vCPUs (AMD EPYC).", "r²SCAN stresses of the perfect crystal, for its volume, in the DFT code (4 atoms): 56 s on 8 vCPUs (Intel Xeon).", "PBEsol residual resistivity in the DFT code, in which at least one calculation stopped for want of memory: 338 s on 16 vCPUs (AMD EPYC).", "PBEsol residual resistivity in the DFT code (193 atoms): 24 s on one H200.", "RPBE residual resistivity in the DFT code, 5 runs (191 to 193 atoms): 525 to 851 s each on 16 vCPUs (AMD EPYC, Intel Xeon).", "LAK residual resistivity in the DFT code, 5 runs (191 to 193 atoms): 30 to 41 s each on one H200."]}